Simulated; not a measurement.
{"material": "amorphous Zr₇₉Si₂₁ oxide", "nominal_atomic_percent": {"O": 66.67, "Si": 7.0, "Zr": 26.33}, "how_its_cells_were_made": "The learned potential PET-MAD-S 1.6 cooled 6 melts of about 100 atoms (starting temperature 3300 to 4000 K) at 73 to 89 K/ps, with its pressure corrected to DFT's, to 45% of their starting temperature, and then to 300 K in a few ps. VASP, in r²SCAN+rVV10 without spin, then relaxed each glass's atoms and volume at 0 K. Springs kept the hot anions from pairing. So fast a quench leaves more disorder than a real glass has, and the composition may really crystallise or unmix.", "cell": "Number 1 of 6. One cell's values scatter about the glass's.", "atoms_in_the_cell": {"O": 66, "Si": 7, "Zr": 26}, "structure": {"method": "A learned potential's quench, last relaxed in r²SCAN+rVV10 by our DFT code.", "cubic_cell_side_angstrom": 10.799, "positions_angstrom": {"O": [[4.21, 5.73, 3.96], [6.59, 8.56, 9.06], [8.86, 2.8, 6.29], [0.65, 6.8, 5.73], [9.25, 5.2, 7.74], [1.41, 2.53, 1.71], [6.73, 5.81, 8.15], [3.44, 8.44, 4.89], [7.61, 4.46, 0.89], [7.04, 1.08, 5.18], [9.81, 8.65, 4.61], [1.95, 8.59, 7.15], [5.97, 7.8, 0.72], [1.62, 3.85, 9.89], [3.67, 8.9, 9.81], [1.23, 0.74, 9.6], [5.06, 9.16, 2.77], [3.14, 7.53, 1.49], [8.05, 8.1, 6.48], [8.29, 6.91, 10.25], [7.89, 1.52, 0.6], [6.12, 1.32, 8.97], [10.24, 4.94, 2.5], [9.06, 0.52, 9.34], [6.59, 6.24, 3.11], [8.9, 5.5, 4.72], [3.64, 3.33, 8.47], [4.56, 8.73, 7.39], [0.53, 2.95, 7.52], [0.19, 8.29, 2.34], [6.13, 8.58, 4.96], [0.95, 0.38, 7.11], [1.54, 10.51, 4.66], [3.99, 2.38, 0.45], [10.24, 8.46, 7.69], [0.92, 2.59, 4.6], [3.52, 0.29, 8.02], [2.61, 4.9, 1.39], [6.25, 5.81, 5.72], [10.27, 2.37, 0.11], [8.64, 2.81, 3.13], [2.48, 4.4, 5.65], [5.26, 10.65, 0.07], [6.15, 1.43, 2.39], [3.99, 5.89, 9.45], [6.63, 10.39, 7.16], [8.78, 7.04, 2.37], [6.35, 3.32, 6.91], [3.99, 6.26, 6.91], [4.48, 10.76, 4.84], [8.12, 9.02, 0.7], [0.01, 9.16, 10.29], [9.95, 4.85, 10.21], [2.84, 1.81, 6.19], [9.16, 0.21, 6.86], [8.3, 2.92, 9.13], [0.81, 6.39, 0.72], [7.75, 9.87, 3.32], [5.75, 3.98, 9.86], [2.34, 10.37, 1.57], [1.23, 6.49, 8.24], [3.67, 2.7, 3.97], [6.33, 3.91, 4.02], [1.6, 6.38, 3.36], [10.19, 0.23, 1.88], [9.58, 0.5, 4.37]], "Si": [[4.76, 9.22, 4.36], [5.74, 5.42, 4.21], [7.19, 8.11, 10.48], [2.45, 2.9, 5.01], [8.93, 1.87, 10.2], [0.63, 7.6, 7.14], [2.09, 6.4, 1.78]], "Zr": [[8.2, 4.71, 2.75], [10.32, 6.77, 3.83], [10.03, 7.79, 0.62], [7.82, 4.89, 9.78], [3.9, 9.29, 1.01], [8.1, 9.85, 5.45], [7.42, 1.48, 7.34], [7.03, 8.18, 2.47], [2.78, 6.32, 5.17], [1.01, 0.88, 0.82], [5.22, 10.24, 8.76], [8.32, 0.99, 2.63], [0.22, 4.67, 8.55], [5.04, 4.61, 7.84], [2.2, 1.91, 8.23], [0.46, 4.1, 0.97], [10.55, 10.26, 8.56], [5.48, 1.89, 4.15], [8.02, 4.65, 6.31], [6.32, 7.64, 7.0], [5.83, 1.8, 0.16], [0.11, 9.95, 3.49], [10.5, 1.66, 5.87], [2.81, 10.33, 6.16], [3.26, 7.48, 8.5], [3.59, 4.16, 10.52]]}}, "density": {"method": "The volume that VASP's r²SCAN+rVV10 gave after the learned potential's quench.", "known_error": "It was 4% from the measured density (root mean square) in 45 oxide glasses and dense films.", "g_per_cm3": 4.78}, "thermal_conductivity": {"method": "Calculated by the harmonic theory of Allen and Feldman, in r²SCAN+rVV10 without spin, by our plane-wave PAW DFT code. That relaxed the cell's atoms again at its volume, to 0.003 eV/Å, and found its force constants by perturbation theory, at 500 eV and Γ. They were interpolated to 4×4×4 wavevectors, with the long-ranged forces of the Born charges. A mode's diffusivity sums its couplings to the others by the heat flux, and we gave that sum's delta function a Gaussian's standard deviation of 1.2 meV, which is four spacings of the lower half of the modes. The modes have Bose–Einstein statistics, and the structure is frozen at every temperature. Anharmonicity, the long free paths of sound waves, any electrons' heat and a film's interfaces are left out.", "known_error": "It usually reads low, and it failed its check on films. For about 55 bulk oxide glasses at room temperature, it gave a median 0.8 of the measured value, and 0.65 to 1.1 for eight in ten. About a quarter of those were measured as diffusivities, which we multiplied by our own heat capacities. For 19 oxide and nitride films the median was 0.8 too, but that range was 0.5 to 1.6, and it predicted the changes between one laboratory's films no better than assuming none. In–Zn and In–Ga–Zn oxides read 0.45 to 0.75, and no oxide of Hf or Zr could be checked. Other temperatures are nearly unchecked, and the cold values can be much lower still, as Si₃N₄'s was at 100 K.", "cautions": ["Some of these results are doubtful; see the notes after them."], "at_300_k_w_per_m_k": 0.906, "along_x_y_and_z_at_300_k_w_per_m_k": [0.909, 0.949, 0.862], "by_temperature_w_per_m_k": {"100 K": 0.461, "150 K": 0.638, "200 K": 0.76, "250 K": 0.846, "300 K": 0.906, "400 K": 0.983, "500 K": 1.03, "600 K": 1.05}, "notes_on_the_results": {"cautions": ["In this cell, some interpolated modes away from Γ are imaginary, and are left out."]}}, "dielectric_response": {"method": "Perturbation theory in r²SCAN+rVV10 by our DFT code, on a shifted 2×2×2 mesh, with the ions' part from the harmonic modes at Γ. One soft mode can dominate that part in a cell.", "known_error": "These weren't themselves checked against measurements. In 356 oxide cells both constants were a median 2% above those of a method in VASP, whose static constant erred by about 25% against measured oxides. That one was 1.6 to 1.8 times too high for five of nine films with much La or Zr, and only 0.4 to 0.6 of the four highest measured constants, those of Nb₂O₅, SrTa₂O₆, LaLuO₃ and a bismuth borate.", "electronic_dielectric_constant": 4.11, "static_dielectric_constant": 18.9, "mean_born_charges_e": {"O": -2.37, "Si": 3.51, "Zr": 5.08}}, "run_times": ["r²SCAN+rVV10 relaxation, perturbation theory with a field and Allen–Feldman sums in our DFT code (99 atoms): 566 s on 16 vCPUs (AMD EPYC)."]}